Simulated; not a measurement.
{"formula": "LuAu2", "space_group": "I4/mmm", "property": "relaxed structure and ground state", "method": {"name": "PBE", "program": "VASP 6.6.1", "in_general": "The crystal is relaxed with density functional theory in VASP, a plane-wave PAW code, using PBE, a GGA functional, with spin. DFT starts from a learned potential's guess (PET-MAD or PET-OMat) where that lies near the starting structure, and from the starting structure too where the guess goes far. A few collinear magnetic orders are tried wherever a moment survives, and the relaxation keeps the starting symmetry unless such an order lowers it. All this is at 0 K, for perfectly ordered crystals, without zero-point energy, spin–orbit coupling, a Hubbard U or long-range dispersion forces. VASP gives the energies, forces and stresses, and our own optimiser moves the atoms and the cell, with the stress corrected for the finite cutoff."}, "structure": {"cell": {"a": 3.687, "c": 8.99}, "sites": [["Lu", "2a", 0, 0, 0], ["Au", "4e", 0, 0, 0.3356]], "relaxed_in": "PBE", "starting_structure": "a calculated one from the Materials Project", "before_relaxation": {"space_group": "I4/mmm", "cell": {"a": 3.645, "c": 8.897}, "sites": [["Lu", "2a", 0, 0, 0], ["Au", "4e", 0, 0, 0.3361]]}}, "values": {"volume_Å3_per_atom": 20.37, "density_g_per_cm3": 15.46, "formation_energy_eV_per_atom": -0.853, "band_gap_eV": 0.0, "magnetic_order": "none"}, "notes_on_the_results": {"notes": ["Relaxed LuAu₂: space group I4/mmm, 3 atoms in the primitive cell, 20.37 Å³ per atom, 15.46 g/cm³", "Neighbours: Lu has 10 Au (8 at 3.00 and 2 at 3.02 Å). Au has 5 Au (1 at 2.96 and 4 at 3.03 Å) and 5 Lu (4 at 3.00 and 1 at 3.02 Å). The shortest Lu–Lu distance is 3.69 Å.", "Formation energy: −0.853 eV per atom, from hcp Lu (space group P6_3/mmc) and fcc Au (space group Fm-3m).", "Magnetism: no moments. No lower state came from starting with parallel spins.", "Band gap (PBE): none, so it is a metal. The density of states at the Fermi level, averaged over about 0.1 eV, is 0.33 per eV per atom."]}, "run_times": {"this_calculation": ["VASP, PBE single point, 3 runs (3 atoms, light settings): from 13 s (400 k-points) to 21 s (75 k-points, spin-polarised) on 16 vCPUs, summing to 54 s.", "The learned potential PET-OMat, finite-difference Hessian to precondition DFT's relaxation, 2 runs (3 atoms): 10 to 11 s each on 4 vCPUs.", "VASP, PBE relaxation, 2 runs (3 atoms, 2 steps): 36 s (400 k-points) and 60 s (1,944 k-points) on 16 vCPUs (AMD EPYC).", "VASP, PBE single point with band energies (3 atoms, 864 k-points, bands at 153 k-points): 38 s on 16 vCPUs (AMD EPYC).", "Together these used 52 vCPU-minutes."]}}